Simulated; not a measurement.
{"formula": "La3TaO7", "space_group": "Cmcm", "property": "surface energy and band edges", "of": {"face": "(0 0 1)", "terminations": ["2 O, with LaTa at 0.26 Å beneath it as cut", "La2O3, with 2 O at 1.69 Å beneath it as cut"]}, "method": {"name": "r²SCAN on a slab, with HSE06 for the band edges that are marked so", "program": "dft", "known_error": "In our tests on ten faces, ionisation energies were on average 0.4 eV off in HSE06 and 0.8 in r²SCAN, and up to 1.1 and 1.7 too low (MgO), and seven faces' affinities 0.3 and 0.4 eV off on average, and up to 0.9 and 1.2; the surface energy is untested."}, "notes": ["The band edges are the crystal's own, and leave out the face's states in the gap, which either side may hold.", "The cut breaks 14.1 La–O (2.44 to 2.52 Å) and 2.4 Ta–O (2.00 Å) bonds per nm², for the two new faces together.", "The slab's two sides differ, so its energy and stress are their means, and any pair of numbers is in the order of the terminations.", "The slab is bare and stoichiometric. A learned potential (PET-OMat) chose its cut and starting positions, from which r²SCAN relaxed it, with its middle held. A reconstruction may have been missed.", "The values leave out spin–orbit coupling.", "The remaining notes are on the crystal's structure and ground state.", "In a wide-gap oxide of Ti, V, Nb, Ta, Mo or W, the gap in r²SCAN is typically 0 to 15% below the measured edge of absorption, by our tests."], "caution": "Some of these results are doubtful; see the notes after them.", "values": {"mean_surface_energy_J_per_m2": 1.19, "ionisation_energy_eV": [6.09, 4.27], "electron_affinity_eV": [2.11, 0.29], "ionisation_energy_hse06_eV": [6.73, 4.88], "electron_affinity_hse06_eV": [1.71, -0.14], "filled_surface_states_above_valence_top_eV": 0.48, "mean_tensile_surface_stress_averaged_over_directions_N_per_m": -0.1, "outer_atoms_move_out_from_slab_middle_A": [{"O": -0.02}, {"La": -0.18, "O": -0.1}]}, "structure": {"cell": {"a": 11.198, "b": 7.58, "c": 7.778}, "sites": [["La", "4a", 0, 0, 0], ["La", "8g", 0.2269, 0.2982, 0.25], ["Ta", "4b", 0, 0.5, 0], ["O", "4c", 0, 0.4375, 0.25], ["O", "8g", 0.1301, 0.0246, 0.25], ["O", "16h", 0.1242, 0.315, 0.533]], "relaxed_in": "r²SCAN", "starting_structure": "a calculated one from the Materials Project", "slab": {"atoms": 66, "thickness_A": 23.3, "surface_cell": {"a": 6.76, "b": 6.76, "gamma": 111.8}}}, "ground_state": {"method": "r²SCAN", "program": "dft", "energy_above_hull_meV_per_atom": 0, "magnetic_order": "none"}, "notes_on_the_results": {"notes": ["The surface stress isn't converged with thickness: a thinner slab gives 0.1 N/m.", "The remaining notes are on the crystal's structure and ground state.", "Learned potentials relaxed some other structures of this formula and put them higher, and DFT didn't calculate them, so one may still be lower."]}, "run_times": {"this_property": ["The learned potential PET-OMat, first guess at the structure, which DFT may not use (22 atoms): 9 s on 4 vCPUs (Intel Xeon).", "The learned potential PET-OMat, screening and relaxations of candidate slabs, 3 runs (at most 128 atoms): from 3.5 min (1 face) to 12 min (13 faces) on 16 vCPUs (AMD EPYC), summing to 19 min.", "r²SCAN relaxation in a fixed cell, 6 runs (cell with vacuum): from 89 s (44 atoms, 9 k-points, 8 steps) to 34 min (132 atoms, 6 k-points, 10 steps) on 16 vCPUs, summing to 74 min.", "r²SCAN single point, 10 runs (cell with vacuum): from 16 s (44 atoms, 4 k-points) to 3.6 min (132 atoms, 6 k-points) on 16 vCPUs, summing to 12 min.", "r²SCAN single point, 4 runs: from 6 s (22 atoms, 36 k-points) to 30 s (44 atoms, 4 k-points, cell with vacuum) on 4 vCPUs (AMD EPYC), summing to 58 s.", "r²SCAN single point with band energies, 3 runs (cell with vacuum): from 2.6 min (66 atoms, 9 k-points, bands at 13 k-points) to 19 min (132 atoms, 6 k-points, bands at 17 k-points) on 16 vCPUs, summing to 27 min.", "r²SCAN single point with band energies (22 atoms, 3×3×3 k-mesh, bands at 1 k-point): 6 s on 4 vCPUs (AMD EPYC).", "HSE06 single point with band energies (22 atoms, 3×3×3 k-mesh, bands at 4 k-points): 1.9 min on 16 vCPUs (AMD EPYC).", "HSE06 single point (88 atoms, 2 k-points, cell with vacuum): 92 min on 32 vCPUs (Intel Xeon).", "HSE06 single point, 2 runs (44 atoms, 4 k-points, cell with vacuum): 12 to 17 min each on 16 vCPUs (Intel Xeon).", "Together these used 93 vCPU-hours.", "These runs were for 3 cuts of its faces together."]}}